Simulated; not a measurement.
{"material": "amorphous SiO₂/largely crystalline HfO₂ with an oxide layer of Tm, at 3.6×10¹⁴ cations/cm²", "family": "thinner and thicker dipole layers between amorphous silica and largely crystalline hafnia", "design": {"dopant": "Tm", "codopant": null, "share": 50, "cations": 4}, "added_cations_1e14_per_cm2": {"Tm": 3.63}, "method": "Learned potentials made this structure. NEP89 quenched the two films, and PET-MAD relaxed them, and then, with every mass set to 25 u, melted the middle of the stack at 5000 K, held it at 3200 K for 4.5 ps, cooled it to 1400 K in 9 ps and then to 100 K, and relaxed it. r²SCAN in our DFT code at 500 eV (PAW, Γ point, dipole correction) then relaxed it for up to 12 steps, towards 0.12 eV/Å. Atoms tagged 0 stayed where the potentials put them, and those tagged 2 moved as one body. The undoped stacks' and crystalline oxides' values were calculated beforehand in our DFT code, with the same PAW files. A threshold shift is the vacuum step of a blank, which is the same stack with a layer of HfO₂, less this stack's. The learned potential is poor for open 4f shells, so it melted Lu in place of Tm, and only the DFT relaxation tells the two apart. There Tm is trivalent, with its 4f electrons held in the core, so their levels are left out of the gap. The blank's layer has as many cations as this one. What HSE06 adds to the blank is taken from a blank with eight. No cell was tested for whether bonds still join the silica to the hafnia.", "check_against_measurements": "At this dose the method failed its check. With La, Al and Y, mean shifts from the blank were 0.165 V off, where predicting no shift gives 0.166, though the three came out in the measured order. From the stack with no layer, which wasn't the check's zero, they were 0.05 V off. The measured values were interpolated or scaled from other doses, and the other elements and quantities are unchecked at this one. No measured shift was compared for Tm.", "limits": "There is no silicon channel, gate metal or fixed charge, and the layer was put at the interface by hand. The potentials have no explicit long-range electrostatics. PET-MAD's energies favour large dipoles more than r²SCAN's do, so it probably exaggerates differences between layers. The slab's free faces can set its gap. The melt's height is fixed by an assumed volume for each oxide, which the added thickness mostly repeats.", "note": "This is one small glass. Its step scatters from glass to glass by 0.6 to 1.2 V, depending on the layer, so only the mean of many is a prediction. A state's shares are as our DFT code divides it among the atoms, and another division would give other shares.", "caution": "Some of these results are doubtful; see the notes after them.", "zero_of_the_shifts": "The blank only adds HfO₂ to HfO₂, which should shift nothing, yet its vacuum step lies 0.21 ± 0.05 V from that of the stack with no layer, for an unknown cause. So the zero of these shifts is unsure by about that much, and those from the blank were mostly more negative than the measured ones. This layer's mean shift is negative from the blank and positive from the stack with no layer, so the calculation doesn't show which way it moves a threshold.", "threshold_shift_of_all_cells_V": {"mean": -0.012, "standard_error": 0.068, "cells": 128, "mean_from_the_stack_with_no_layer": 0.201}, "r2SCAN": {"vacuum_step_hafnia_less_silica_eV": -1.328, "slab_gap_eV": 4.264, "highest_filled_state_shares": {"Si": 0.0, "O": 0.95, "Hf": 0.05, "Tm": 0.0}, "lowest_empty_state_shares": {"Si": 0.0, "O": 0.4, "Hf": 0.6, "Tm": 0.0}, "threshold_shift_V": -0.836, "largest_force_left_eV_per_angstrom": 0.107, "dopants": {"Tm": {"effective_coordination_number": 4.8, "oxygen_bond_angstrom": 2.182, "share_of_its_oxygens_on_Si": 0.69, "share_of_its_oxygens_on_Hf": 0.44}}, "Si_O_Si_bridges": 41, "oxygens_on_one_Si": 14, "O_O_bonds": 0}, "structure_from_the_learned_potentials": {"cell_angstrom": [10.5, 10.5, 28.0], "elements": "Si Si O O Si O Si O O O O O Si O O O Si O O O O Si O O Si O O O O O Si O O O O O O Si O O Si O O O Si O O O O O O Si O Si O O O Si O Si Si O Si Si Si Si Si O Si O Si O O O O Hf O Hf O O Hf O O Hf Hf Hf O Hf Hf O Hf O O O O O O O O Hf Hf O O O Hf Hf O Hf O O O O O Hf O O Hf Hf O O O Hf O O O O O Hf O O O Hf Hf O O O O Hf Hf Hf O O O O O Tm O O Tm O O Tm O Tm", "tags": "1110110010101001010011110011100110001110111001110010000001111010000001102221222211111211211112222121222122122211211222111121112111222122112121211111111111", "positions_angstrom": [[9.317, 6.789, 11.708], [1.34, 4.912, 11.309], [9.427, 7.511, 10.217], [8.092, 8.083, 7.866], [0.269, 2.952, 9.176], [9.508, 7.61, 13.051], [3.524, 4.917, 7.892], [3.116, 3.634, 6.947], [1.072, 10.322, 9.687], [4.098, 6.416, 5.4], [9.051, 2.363, 13.697], [0.769, 2.7, 5.971], [3.221, 7.008, 15.767], [2.774, 8.664, 6.37], [2.64, 6.227, 7.533], [7.647, 1.394, 9.779], [5.498, 5.743, 6.032], [0.796, 4.326, 9.884], [1.29, 6.825, 5.444], [4.812, 10.078, 5.964], [2.555, 8.297, 10.06], [4.8, 3.548, 10.229], [0.062, 5.751, 11.881], [3.363, 0.184, 10.942], [6.309, 0.128, 6.158], [5.06, 5.32, 7.539], [6.258, 7.112, 10.251], [2.544, 6.013, 11.285], [3.636, 4.36, 9.413], [6.863, 2.955, 7.601], [2.055, 2.389, 6.927], [5.221, 2.141, 9.435], [4.681, 0.129, 13.961], [10.346, 6.828, 7.785], [1.585, 2.335, 8.485], [8.13, 5.674, 8.879], [9.134, 10.159, 10.903], [7.64, 0.224, 10.883], [7.171, 0.998, 12.28], [6.619, 6.899, 5.976], [0.089, 0.452, 10.802], [10.257, 1.99, 10.36], [8.015, 5.808, 11.556], [3.594, 10.123, 8.399], [2.75, 7.057, 6.139], [0.629, 0.478, 12.318], [6.161, 4.442, 10.233], [4.34, 8.087, 11.837], [6.418, 1.572, 5.399], [9.166, 7.465, 5.544], [6.342, 9.715, 10.708], [3.431, 10.082, 6.793], [10.021, 4.987, 6.034], [7.791, 7.989, 6.259], [2.642, 0.963, 6.429], [6.151, 4.342, 5.425], [6.517, 0.387, 7.743], [2.735, 7.638, 11.542], [1.804, 8.151, 12.73], [2.668, 9.893, 9.755], [8.07, 1.047, 13.691], [9.66, 3.036, 7.954], [7.12, 5.71, 10.204], [9.029, 7.041, 8.705], [10.364, 6.546, 6.174], [6.956, 3.012, 5.968], [6.589, 1.735, 8.629], [8.534, 3.008, 5.572], [9.867, 3.431, 6.379], [1.453, 3.911, 12.579], [5.904, 8.222, 11.364], [7.341, 9.453, 5.706], [6.008, 7.352, 22.595], [8.4, 9.101, 20.588], [3.2, 0.351, 22.542], [5.731, 0.755, 16.137], [5.679, 2.102, 20.784], [9.817, 0.348, 21.073], [6.007, 0.352, 22.595], [3.151, 9.103, 20.586], [0.273, 7.536, 17.313], [4.057, 7.117, 14.418], [4.541, 3.969, 18.859], [0.472, 3.615, 17.171], [3.297, 2.236, 18.348], [7.152, 9.101, 22.172], [10.043, 5.539, 17.063], [8.341, 1.972, 18.453], [4.566, 7.352, 21.068], [3.456, 8.413, 16.539], [3.142, 8.954, 18.448], [3.981, 0.323, 18.726], [6.002, 9.332, 15.877], [5.679, 5.601, 20.783], [3.15, 2.103, 20.586], [0.758, 0.348, 22.598], [3.15, 5.605, 20.586], [8.766, 10.196, 13.962], [8.448, 3.853, 22.547], [8.475, 5.552, 18.448], [1.903, 5.599, 22.173], [6.007, 3.853, 22.597], [0.428, 9.1, 20.785], [1.838, 7.095, 18.482], [7.153, 5.601, 22.174], [1.903, 2.099, 22.173], [9.474, 7.285, 18.845], [7.152, 2.101, 22.174], [0.758, 3.85, 22.601], [3.198, 3.851, 22.541], [9.07, 4.994, 14.569], [4.342, 7.365, 19.004], [8.4, 2.103, 20.589], [5.649, 4.491, 16.956], [3.878, 5.718, 16.633], [3.2, 7.352, 22.544], [9.816, 7.349, 21.073], [4.567, 3.853, 21.069], [6.845, 0.96, 17.712], [0.931, 0.551, 15.031], [7.537, 3.657, 17.344], [3.19, 5.693, 18.593], [0.428, 5.6, 20.786], [4.382, 3.055, 11.682], [9.564, 3.764, 18.935], [6.692, 5.974, 17.762], [0.427, 2.1, 20.788], [8.094, 3.533, 15.252], [1.561, 1.756, 17.493], [10.128, 8.928, 16.053], [0.76, 7.349, 22.598], [1.904, 9.098, 22.172], [9.816, 3.849, 21.074], [6.59, 8.278, 12.825], [8.449, 7.352, 22.548], [8.449, 0.35, 22.546], [9.663, 0.55, 18.758], [5.223, 8.722, 14.207], [4.567, 0.353, 21.07], [0.205, 0.265, 16.88], [5.678, 9.102, 20.782], [6.29, 4.303, 15.146], [8.4, 5.604, 20.588], [7.014, 1.598, 14.842], [9.498, 2.182, 16.643], [0.468, 5.55, 14.117], [2.023, 4.048, 18.35], [1.594, 6.768, 15.622], [0.177, 9.28, 13.795], [1.269, 9.439, 17.951], [0.988, 3.748, 15.277], [4.787, 1.058, 12.039], [4.549, 2.378, 16.76], [0.719, 2.179, 13.702]]}, "structure_after_r2SCAN": {"cell_angstrom": [10.5, 10.5, 28.0], "elements": "Si Si O O Si O Si O O O O O Si O O O Si O O O O Si O O Si O O O O O Si O O O O O O Si O O Si O O O Si O O O O O O Si O Si O O O Si O Si Si O Si Si Si Si Si O Si O Si O O O O Hf O Hf O O Hf O O Hf Hf Hf O Hf Hf O Hf O O O O O O O O Hf Hf O O O Hf Hf O Hf O O O O O Hf O O Hf Hf O O O Hf O O O O O Hf O O O Hf Hf O O O O Hf Hf Hf O O O O O Tm O O Tm O O Tm O Tm", "tags": "1110110010101001010011110011100110001110111001110010000001111010000001102221222211111211211112222121222122122211211222111121112111222122112121211111111111", "positions_angstrom": [[9.357, 6.761, 11.673], [1.423, 4.949, 11.148], [9.413, 7.529, 10.207], [8.092, 8.083, 7.866], [0.277, 2.976, 9.15], [9.611, 7.549, 13.021], [3.524, 4.917, 7.892], [3.116, 3.634, 6.947], [1.08, 10.365, 9.559], [4.098, 6.416, 5.4], [9.205, 2.306, 13.51], [0.769, 2.7, 5.971], [3.457, 6.921, 15.518], [2.774, 8.664, 6.37], [2.64, 6.227, 7.533], [7.696, 1.415, 9.729], [5.498, 5.743, 6.032], [0.815, 4.39, 9.743], [1.29, 6.825, 5.444], [4.812, 10.078, 5.964], [2.511, 8.334, 10.036], [4.82, 3.537, 10.242], [0.154, 5.778, 11.737], [3.336, 0.219, 10.93], [6.309, 0.128, 6.158], [5.06, 5.32, 7.539], [6.303, 7.099, 10.218], [2.646, 6.022, 11.152], [3.652, 4.319, 9.404], [6.863, 2.955, 7.601], [2.055, 2.389, 6.927], [5.243, 2.112, 9.474], [4.834, 0.082, 13.951], [10.346, 6.828, 7.785], [1.585, 2.335, 8.485], [8.13, 5.674, 8.879], [9.177, 10.15, 10.78], [7.689, 0.221, 10.802], [7.249, 0.981, 12.205], [6.619, 6.899, 5.976], [0.112, 0.457, 10.703], [10.298, 2.028, 10.364], [8.064, 5.768, 11.541], [3.594, 10.123, 8.399], [2.75, 7.057, 6.139], [0.704, 0.414, 12.188], [6.174, 4.431, 10.24], [4.388, 8.138, 11.709], [6.418, 1.572, 5.399], [9.166, 7.465, 5.544], [6.378, 9.733, 10.625], [3.431, 10.082, 6.793], [10.021, 4.987, 6.034], [7.791, 7.989, 6.259], [2.642, 0.963, 6.429], [6.151, 4.342, 5.425], [6.517, 0.387, 7.743], [2.81, 7.632, 11.469], [1.902, 8.042, 12.714], [2.658, 9.922, 9.732], [8.205, 1.01, 13.572], [9.66, 3.036, 7.954], [7.143, 5.691, 10.205], [9.029, 7.041, 8.705], [10.364, 6.546, 6.174], [6.956, 3.012, 5.968], [6.589, 1.735, 8.629], [8.534, 3.008, 5.572], [9.867, 3.431, 6.379], [1.559, 3.923, 12.382], [5.952, 8.242, 11.292], [7.341, 9.453, 5.706], [6.266, 7.317, 22.344], [8.658, 9.066, 20.337], [3.458, 0.316, 22.292], [5.92, 0.701, 16.033], [5.937, 2.067, 20.533], [10.075, 0.313, 20.822], [6.266, 0.317, 22.345], [3.409, 9.068, 20.335], [0.532, 7.506, 17.108], [4.271, 6.979, 14.157], [4.785, 3.94, 18.633], [0.699, 3.58, 16.953], [3.526, 2.218, 18.108], [7.41, 9.066, 21.922], [10.275, 5.517, 16.81], [8.588, 1.941, 18.23], [4.824, 7.317, 20.818], [3.779, 8.355, 16.236], [3.439, 8.905, 18.182], [4.247, 0.286, 18.404], [6.3, 9.296, 15.782], [5.937, 5.566, 20.532], [3.408, 2.068, 20.335], [1.016, 0.313, 22.348], [3.408, 5.57, 20.336], [8.882, 10.15, 13.835], [8.706, 3.818, 22.296], [8.709, 5.535, 18.193], [2.162, 5.564, 21.923], [6.266, 3.818, 22.346], [0.687, 9.065, 20.535], [2.108, 7.087, 18.27], [7.411, 5.566, 21.923], [2.161, 2.064, 21.922], [9.736, 7.239, 18.622], [7.411, 2.066, 21.923], [1.016, 3.815, 22.35], [3.457, 3.816, 22.291], [9.253, 4.954, 14.344], [4.613, 7.316, 18.747], [8.658, 2.068, 20.338], [5.876, 4.448, 16.726], [4.11, 5.657, 16.403], [3.458, 7.317, 22.294], [10.074, 7.314, 20.823], [4.825, 3.818, 20.818], [7.048, 0.957, 17.59], [1.119, 0.533, 14.838], [7.764, 3.629, 17.136], [3.43, 5.658, 18.354], [0.686, 5.564, 20.536], [4.427, 3.025, 11.696], [9.811, 3.746, 18.692], [6.933, 5.95, 17.502], [0.686, 2.065, 20.538], [8.295, 3.504, 15.046], [1.792, 1.732, 17.272], [10.334, 8.899, 15.885], [1.018, 7.314, 22.347], [2.163, 9.063, 21.922], [10.074, 3.814, 20.824], [6.668, 8.298, 12.732], [8.707, 7.317, 22.297], [8.707, 0.315, 22.295], [9.909, 0.51, 18.542], [5.378, 8.677, 14.202], [4.826, 0.318, 20.82], [0.443, 0.235, 16.685], [5.936, 9.067, 20.532], [6.493, 4.25, 14.919], [8.658, 5.568, 20.338], [7.2, 1.558, 14.754], [9.729, 2.146, 16.438], [0.65, 5.565, 13.944], [2.265, 4.023, 18.108], [1.828, 6.735, 15.461], [0.299, 9.247, 13.678], [1.578, 9.404, 17.674], [1.184, 3.733, 15.065], [4.866, 1.011, 11.985], [4.76, 2.385, 16.532], [0.883, 2.171, 13.507]]}, "notes_on_the_results": {"known_limit": "Where our DFT code holds a lanthanide's 4f shell in the core, it uses pslibrary's PAW files with an added f projector. That projector was set by agreement with VASP, so a repeat in VASP isn't wholly independent. "}, "run_times": ["melt and quench of 2 cells with the learned potential PET-MAD, 64 runs (154 atoms): 1,906 to 5,126 s each on 4 vCPUs (AMD EPYC, Intel Xeon).", "r²SCAN relaxation in our DFT code, 128 runs (154 atoms): 114 to 823 s each on 16 vCPUs (AMD EPYC, Intel Xeon).", "HSE06 single point in our DFT code, 4 runs (154 atoms): 477 to 564 s each on 16 vCPUs (AMD EPYC)."]}